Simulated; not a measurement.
{"formula": "Pb5ZrTi4O15", "space_group": "Cmm2", "property": "point defect", "of": {"defect": "Al on Zr's site"}, "method": {"name": "HSE06 supercell at one k-point, with the atoms held where r²SCAN left them after a search in PBEsol, and corrected for its size", "program": "VASP 6.6.1, with our DFT code for the band gap and the permittivities, and pydefect 0.10.1 for the correction", "known_error": "Only two deep acceptors' levels were checked, which were 0.06 and 0.13 eV deeper than measured; it binds localised holes less deeply than our study in r²SCAN, by up to 2 eV in the widest gaps."}, "notes": ["Charges from +3 to −1 were calculated, in a supercell of 100 atoms whose images lie 10.4 Å apart. There, at one mean-value k-point, away from Γ, VASP relaxed 15 defect structures with PBEsol, and then, with r²SCAN, the best at each charge that the defect held. A relaxation stops, often at its first step in the second functional, once it is predicted to gain under 4 meV more in the first or 8 meV in the second, and that gain is counted. One that runs out of steps may have up to 50 meV left. The size correction (after Kumagai and Oba) uses a static permittivity of 19 to 84 by axis.", "Only the nearest neighbours are listed, so longer bonds may be left out.", "In such a compound of Pb and Ti, HSE06's gap may be too wide as well as too narrow, and the levels' depths err with it.", "The remaining notes are on the crystal's structure and ground state.", "The gap in r²SCAN is typically 20 to 30% too narrow, by our tests."], "values": {"host_band_gap_eV": 3.21, "stable_charges": [0, -1], "further_charges_may_be_stable": true, "transition_levels": [{"charges": "0/-1", "above_valence_band_eV": 0.01, "below_conduction_band_eV": 3.19}]}, "structure": {"cell": {"a": 5.526, "b": 27.645, "c": 4.381}, "sites": [["Pb", "2a", 0, 0, 0], ["Pb", "4e", 0, 0.2004, -0.0056], ["Pb", "4e", 0, 0.3974, 0.9962], ["Zr", "2b", 0, 0.5, 0.4433], ["Ti", "4e", 0, 0.1025, 0.4478], ["Ti", "4e", 0, 0.2991, 0.4461], ["O", "2b", 0, 0.5, 0.8924], ["O", "4c", 0.25, 0.25, 0.3507], ["O", "4e", 0, 0.103, 0.8459], ["O", "4e", 0, 0.2997, 0.8443], ["O", "8f", 0.2403, 0.0529, 0.3517], ["O", "8f", 0.2484, 0.3485, 0.3477]], "relaxed_in": "r²SCAN", "starting_structure": "a calculated one from the Materials Project"}, "ground_state": {"method": "r²SCAN", "program": "our DFT code", "energy_above_hull_meV_per_atom": 10, "magnetic_order": "none"}, "notes_on_the_results": {"notes": ["VASP then ran HSE06 on three of the defect's structures and on the perfect cell, with the atoms held. Those are the states that were stable in r²SCAN or might become so, and the hybrid hasn't tested any other charge. The valence-band top is the perfect cell's highest level, moved by r²SCAN's step from its k-point to the true top, and the gap of 3.2 eV is HSE06's by our DFT code. These values leave out spin–orbit coupling, which narrows the ground state's gap by 0.03 eV.", "As the Fermi level rises through the gap, the defect's charge goes from 0 to −1. (0/−1) lies 0.01 eV above the valence-band top and 3.19 eV below the conduction-band bottom. No positive state was found to be stable in the gap (but no starting structure put a second hole into the first one's distortion).", "Counting from the valence-band top, the study from r²SCAN's energies, in the same gap, has (0/−1) at 0.15 eV. That study's energy at a charge of 0 isn't plain r²SCAN's, whose self-interaction tends to spread a carrier. The trapped hole's energy is taken from its orbital, as calculated in the same structure without that carrier.", "At a charge of −1, it has 5 O at 1.81 to 1.95 Å, where Zr had 5 O at 1.97 to 2.09 Å. At a charge of 0, with one unpaired electron and 74% of the atoms' spin on one O, it has 6 O at 1.89 to 2.16 Å, where Zr had 5 O at 1.97 to 2.09 Å."]}, "run_times": {"this_property": ["Our DFT code, r²SCAN single point (25 atoms, 30 k-points): 22 s on 4 vCPUs (AMD EPYC).", "Our DFT code, HSE06 single point with band energies (25 atoms, 30 k-points, bands at 4 k-points): 4.1 min on 16 vCPUs (AMD EPYC).", "Our DFT code, r²SCAN single point with band energies (25 atoms, 72 k-points, bands at 4 k-points): 44 s on 4 vCPUs (AMD EPYC).", "Our DFT code, r²SCAN DFPT Γ-point phonons, permittivity and Born charges with their ground state (25 atoms, 30 k-points, further k-points of its own for the field's response): 2.4 min on 16 vCPUs (AMD EPYC).", "Our DFT code, r²SCAN DFPT Γ-point phonons with their ground state (25 atoms, 100 k-points): 3.1 min on 16 vCPUs (AMD EPYC).", "pydefect, finite-size charge corrections, 25 runs: 2 to 5 s each on 4 vCPUs, summing to 74 s.", "Its runs, timed or not, include those on the perfect crystal, and the semilocal search for the defect's structures."]}}